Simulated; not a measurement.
{"formula": "Ba2Mn2PO3F7", "space_group": "P2_1/c", "property": "effective masses", "method": {"name": "r²SCAN+U without spin–orbit coupling or phonons, as the bare bands' conductivity masses, averaged over each edge's carriers at 300 K", "program": "The DFT code and BoltzTraP2 26.3.1"}, "notes": ["A carrier's mass is the harmonic mean over directions.", "The distance to the next band is the least at one k-point, among the states within 0.1 eV of the edge.", "The moments are held in their order, which a real crystal may have lost at 300 K. Another order, even of nearly the same energy, can halve or double a heavy mass.", "Values are capped at 50 mₑ. A heavier mass is only rough, and the interpolation's noise can make it far too light.", "These masses can depend strongly on the U, and with the same U two codes differed by a quarter in one of our tests. Real carriers in such a crystal may hop as small polarons, which are left out.", "Coordinates of k are in the reciprocal axes of the conventional cell.", "The remaining notes are on the crystal's structure and ground state.", "In our tests on five chlorides and bromides, the gap in r²SCAN with a U was up to 1.5 eV too narrow. We have tested no fluoride, whose gap may be several eV too narrow.", "r²SCAN+U can choose the wrong magnetic order, or give one to a crystal that really has none."], "caution": "Some of these results are doubtful; see the notes after them.", "structure": {"cell": {"a": 12.29, "b": 7.579, "c": 9.83, "beta": 102.67}, "sites": [["Ba", "4e", 0.0872, 0.1132, 0.3443], ["Ba", "4e", 0.4107, 0.142, 0.1451], ["Mn", "4e", 0.1137, 0.635, 0.5214], ["Mn", "4e", 0.386, 0.6214, 0.0224], ["P", "4e", 0.2505, 0.6153, 0.2767], ["O", "4e", 0.1447, 0.6527, 0.1704], ["O", "4e", 0.2521, 0.6953, 0.4204], ["O", "4e", 0.3573, 0.6463, 0.2299], ["F", "4e", -0.0003, 0.1902, 0.596], ["F", "4e", 0.0273, 0.0602, 0.8822], ["F", "4e", 0.21, 0.038, 0.1592], ["F", "4e", 0.2476, 0.0917, 0.8057], ["F", "4e", 0.2897, 0.1041, 0.4928], ["F", "4e", 0.4773, 0.554, 0.8697], ["F", "4e", 0.5018, 0.1688, 0.9208]], "relaxed_in": "r²SCAN+U (U = 1.7 eV on Mn)", "starting_structure": "a calculated one from the Open Quantum Materials Database"}, "values": {"electron_mass_mₑ": 0.53, "electron_masses_by_direction_mₑ": {"at 3° from c": 0.51, "along b": 0.54, "at 3° from the normal to the bc plane": 0.55}, "electron_density_of_states_mass_mₑ": 0.53, "effective_density_of_conduction_states_at_300_K_per_cm3": 9.5e+18, "conduction_bottom_at": "Γ", "distance_to_the_next_conduction_band_of_its_spin_eV": 0.88, "hole_mass_mₑ": "over 50", "hole_masses_by_direction_mₑ": {"at 18° from [10−1]": "over 50", "at 5° from [101]": "over 50", "along b": "over 50"}, "hole_density_of_states_mass_mₑ": 28, "effective_density_of_valence_states_at_300_K_per_cm3": 3.7e+21, "valence_top_at": "zone-boundary point k = (0.5, 0, 0)", "distance_to_the_next_valence_band_of_its_spin_eV": 0.0}, "ground_state": {"method": "r²SCAN+U", "program": "dft", "energy_above_hull_meV_per_atom": 0, "magnetic_order": "antiferromagnetic"}, "notes_on_the_results": {"notes": ["The valence band comes within 0.02 eV of its top at Γ too.", "Holes, whose edge lies at the zone-boundary point k = (0.5, 0, 0): 140 mₑ at 18° from [10−1], 280 at 5° from [101] and 290 along b, with a harmonic mean of 210. Their band comes within 0.02 eV of that edge at Γ, where the gap counts as direct. Their density-of-states mass, with all bands and valleys, is 27.9 mₑ. At the edge's own wavevector, the next band of its spin lies 0.02 eV lower. Among the states within 0.1 eV of the edge, that vertical distance falls to zero.", "A check of the slopes at some points suggests that the interpolation makes the holes about 12% too heavy."], "on_the_method": {"known_error": "We have no test on magnets or on bands as narrow as its holes', whose masses depend strongly on the functional and the U, and whose real carriers often hop as small polarons."}}, "run_times": {"this_property": ["r²SCAN+U single point with band energies, 8 runs (60 atoms, 48 k-points, spin-polarised): from 2.0 min (bands at 1 k-point) to 13 min (bands at 160 k-points) on 16 vCPUs (Intel Xeon), summing to 69 min.", "BoltzTraP2, band interpolation and Boltzmann transport (60 atoms, 18 bands, 266 irreducible k-points): 4 s on 4 vCPUs (AMD EPYC).", "Together these used 18 vCPU-hours."]}}